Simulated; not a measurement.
{"formula": "Nd3CuGeSe7", "space_group": "P6_3", "property": "band gap", "method": {"name": "HSE06, without phonons or spin–orbit coupling", "program": "our DFT code", "known_error": "In our tests on 80 compounds of Cu or Ag, HSE06 missed the measured gap by 0.35 eV on average, and was usually too narrow."}, "notes": ["HSE06's band edges were sought on its k-mesh, at points where the ground state's bands lie at or near their edges, and where its own levels pointed to a narrower gap. So a place that symmetry doesn't fix is usually taken from those bands, and is only rough.", "Real 4f levels can lie within the gap, and absorb light below it.", "Coordinates of k are in the reciprocal axes of the conventional cell.", "The remaining notes are on the crystal's structure and ground state.", "Nd is calculated as trivalent, with its 4f electrons held in the core, so their moment and levels are left out. Its PAW file is pslibrary's, regenerated with an added f projector that was set by agreement with VASP."], "values": {"band_gap_eV": 2.13, "gap_type": "indirect", "valence_top_at": "near k = (0, 0, 0.19)", "conduction_bottom_at": "near k = (0, 0, 0.33)", "least_direct_gap_eV": 2.16, "least_direct_gap_at": "near k = (0, 0, 0.33)"}, "structure": {"cell": {"a": 10.55, "c": 6.097}, "sites": [["Nd", "6c", 0.1315, 0.3561, 0], ["Cu", "2a", 0, 0, 0.0321], ["Ge", "2b", "1/3", "2/3", 0.4157], ["Se", "2b", "1/3", "2/3", 0.7964], ["Se", "6c", 0.0952, 0.256, 0.5203], ["Se", "6c", 0.0982, 0.5787, 0.2596]], "relaxed_in": "r²SCAN+rVV10", "starting_structure": "a calculated one from the Materials Project"}, "ground_state": {"method": "r²SCAN+rVV10", "program": "our DFT code", "energy_above_hull_meV_per_atom": 0, "band_gap_eV": 1.54, "magnetic_order_without_4f_moments": "none"}, "notes_on_the_results": {"notes": ["At their nearest, the two edges' k-points lie 0.15 Å⁻¹ apart."]}, "run_times": {"this_property": ["Our DFT code, HSE06 single point with band energies (24 atoms, 36 k-points, bands at 5 k-points): 7.7 min on 32 vCPUs (Intel Xeon)."]}}